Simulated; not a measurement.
{"formula": "Mg2TiTaN4", "space_group": "P2/m", "property": "optical response and colour of a metal", "method": {"name": "r²SCAN", "program": "dft", "known_error": "In our tests on 21 metals, its reflectance near 633 nm missed the measured one by 4 percentage points in the median, but by 19 to 28 in copper, TiN and AuAl₂, and in an earlier test by 38 in VN."}, "notes": ["The spectrum is that of independent particles, without local fields or spin–orbit coupling. The free electrons' damping isn't calculated, but taken as 0.1 eV. The transitions between bands are smeared by 0.1 eV, and their lifetimes, which would smooth peaks and dips, are left out.", "A reflectance is a flat surface's at normal incidence, and the colour is that of its mirror reflection in daylight. They and ε are means over polarisations. The film is free-standing and has that mean ε, and the sunlight is AM1.5G. The sphere is far smaller than the wavelength, and a value for a range is a mean over photon energy. The dip is the lowest clear local minimum from 390 to 750 nm, and its place is only rough.", "The lowest plasmon is taken as the first energy at which ε₁ rises through zero with an ε₂ under 2, or under 5 if that zero is sharp. The strongest peak of energy loss can lie far higher."], "structure": {"cell": {"a": 5.253, "b": 3.037, "c": 5.357, "beta": 108.99}, "sites": [["Mg", "1a", 0, 0, 0], ["Mg", "1e", 0.5, 0.5, 0], ["Ti", "1f", 0, 0.5, 0.5], ["Ta", "1g", 0.5, 0, 0.5], ["N", "2m", 0.2454, 0, 0.7345], ["N", "2n", 0.2538, 0.5, 0.2616]], "relaxed_in": "r²SCAN", "starting_structure": "a calculated one from the Alexandria database"}, "values": {"unscreened_plasma_energy_of_free_electrons_eV": 4.17, "least_unscreened_plasma_energy_over_polarisations_eV": 2.9, "polarisation_of_plasmon_and_onset": "in the direction in which the crystal conducts best", "lowest_plasmon_eV": 1.58, "interband_onset_eV": null, "width_of_clear_window_above_plasmon_eV": 0.69, "reflectance_percent": {"450 nm": 33, "550 nm": 23, "633 nm": 15, "650 nm": 14}, "permittivity_at_633_nm": {"ε1": 5.1, "ε2": 0.44}, "dip_in_reflectance": {"wavelength_nm": 750, "reflectance_percent": 7}, "interband_ε2": {"0.5 eV": 2.1, "0.75 eV": 0.53, "1 eV": 0.26, "1.25 eV": 0.18, "1.5 eV": 0.25, "2 eV": 0.22, "3 eV": 10, "5 eV": 4.2}, "colour_CIELAB": {"L*": 54, "a*": -4, "b*": -16, "C*": 17}, "sunlight_absorbed_by_an_opaque_piece_percent": 61, "daylight_through_a_10_nm_film_percent": 79, "width_of_hyperbolic_range_eV": 0.34, "absorption_of_a_small_sphere_in_water_um2_per_um3": {"400 to 700 nm": 4.4, "700 to 1350 nm": 18}, "mean_interband_ε2_from_800_to_2500_nm": 0.46}, "ground_state": {"method": "r²SCAN", "program": "dft", "energy_above_hull_meV_per_atom": 37, "magnetic_order": "none"}, "notes_on_the_results": {"notes": ["The free electrons' plasma energy is 4.17 eV (4.8 along b, 4.6 along a and 2.9 perpendicular to the ab plane). The plasmon is given for light polarised in the direction in which the crystal conducts best. With the transitions between bands, the lowest plasmon lies at 1.58 eV, where that polarisation's ε₁ rises through zero and ε₂, with the free electrons' part, is 1.0.", "Up to 8 eV, the mean ε₂ of the transitions between bands has local peaks of 11 at 3.1 eV and 8.7 at 6.6 eV. For light polarised in the direction in which the crystal conducts best, the ε₂ of the transitions between bands is already over 1 at 0.3 eV, the lowest energy that is looked at, so no onset is given. But it falls under 1 higher up. Counting only energies below 5 eV, it stays there longest from 0.31 eV, and that stretch ends at 2.27 eV. It stays under 1 from the plasmon up to 2.27 eV, which is a clear window of 0.69 eV.", "At 633 nm, depending on the polarisation, the reflectance runs from 13 to 16%, a contrast of 4 points by the unrounded values.", "Between 0.5 and 5 eV, a small sphere of it in water absorbs with its most prominent peak at 1.32 eV, where its cross-section for each volume is 70 μm² per μm³ and ε is −3.2 + 1.0i for the polarisation that absorbs most. The sphere's plasmon needs ε₁ near −3.5 and a small ε₂.", "From 1.15 eV to 1.49 eV the crystal is hyperbolic: ε₁ is negative for one polarisation and positive for another, and in both larger in size than ε₂. The loss matters least at 1.26 eV, where ε is −4.6 + 1.1i along a and 1.8 + 0.47i perpendicular to the ab plane. Its lower end is set by the positive ε₁, and just beyond it ε is 0.53 + 0.62i perpendicular to the ab plane. Its upper end is set by the negative ε₁, and just beyond it ε is −1.1 + 1.1i along b."]}, "run_times": {"this_property": ["r²SCAN single point with independent-particle optics (8 atoms, 686 k-points, 72 bands, k·p interpolation between the k-points): 62 s on 4 vCPUs (AMD EPYC)."]}}